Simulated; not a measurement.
{"formula": "VS", "space_group": "P6_3/mmc", "property": "surface energy and band edges", "of": {"face": "(2 1 -3 0)", "termination": "S, with 2 V at 0.38 Å, S at 0.74 Å and S at 1.05 Å beneath it as cut"}, "method": {"name": "r²SCAN on a slab, with HSE06 for the band edges that are marked so", "program": "dft", "known_error": "Magnets with a gap are untested, and on ten faces of other crystals ionisation energies were on average 0.8 eV too low in r²SCAN and 0.4 eV off in HSE06, and up to 1.7 and 1.1 too low."}, "notes": ["The slab was started in the crystal's magnetic order, and no other was tried at the face.", "The band edges are the crystal's own, and leave out the face's states in the gap.", "The moments are sizes, for each element's outermost atoms, however deep those lie. Each is within a sphere whose radius is about 0.4 of its atom's shortest bond, so a change in that bond at the face changes the value by that alone.", "The cut breaks 22.1 V–S (2.49 to 2.52 Å) bonds per nm², for the two new faces together.", "The slab's atoms weren't shaken in DFT, so any distortion that orders the orbitals at the face may have been missed. In our tests with a U on six faces whose ions have a choice of orbitals, shaking lowered two surface energies, by 12 and 23%.", "The slab is bare and stoichiometric. A learned potential (PET-OMat) chose its cut and starting positions, from which r²SCAN relaxed it, with its middle held. A reconstruction may have been missed.", "The remaining notes are on the crystal's structure and ground state.", "A non-collinear magnetic order, of which none was calculated, may be lower.", "r²SCAN can choose the wrong magnetic order, or give one to a crystal that really has none."], "caution": "The crystal's structure or ground state is in some doubt; see the notes after the results.", "values": {"surface_energy_J_per_m2": 1.41, "ionisation_energy_eV": 4.76, "electron_affinity_eV": 3.56, "ionisation_energy_hse06_eV": 5.5, "electron_affinity_hse06_eV": 2.83, "gap_at_face_eV": 0.59, "filled_surface_states_above_valence_top_eV": 0.17, "empty_surface_states_below_conduction_bottom_eV": 0.45, "tensile_surface_stress_averaged_over_directions_N_per_m": 0.1, "outer_atoms_move_out_from_slab_middle_A": {"S": -0.03}, "moment_within_spheres_of_topmost_atoms_μB": {"V": 2.03}, "their_moment_within_spheres_in_the_crystal_μB": {"V": 2.22}}, "structure": {"cell": {"a": 3.518, "c": 5.848}, "sites": [["V", "2a", 0, 0, 0], ["S", "2c", "1/3", "2/3", 0.25]], "relaxed_in": "r²SCAN", "starting_structure": "a calculated one from the Materials Project", "slab": {"atoms": 80, "thickness_A": 23.1, "surface_cell": {"a": 5.85, "b": 9.3, "gamma": 90.0}}}, "ground_state": {"method": "r²SCAN", "program": "dft", "energy_above_hull_meV_per_atom": 0, "magnetic_order": "antiferromagnetic"}, "notes_on_the_results": {"notes": ["Another cut of this face gives 1.44 J/m².", "The remaining notes are on the crystal's structure and ground state.", "In its magnetic order, a distortion strains the crystal by up to 1.0% and shifts atoms by up to 0.09 Å, which is averaged out in the structure that is given.", "Without a U, the gap in r²SCAN of a compound with moments on an open d shell can be several times too narrow."]}, "run_times": {"this_property": ["The learned potential PET-OMat, first guess at the structure, which DFT may not use (16 atoms): 8 s on 4 vCPUs (AMD EPYC).", "The learned potential PET-OMat, screening and relaxations of candidate slabs, 4 runs: from 45 s (at most 96 atoms, 1 face) to 3.1 min (at most 96 atoms, 8 faces) on 16 vCPUs, summing to 9.6 min.", "r²SCAN relaxation in a fixed cell, 7 runs (spin-polarised, cell with vacuum): from 2.0 min (32 atoms, 9 k-points, 5 steps) to 20 min (80 atoms, 12 k-points, 3 steps) on 16 vCPUs (AMD EPYC), summing to 62 min.", "r²SCAN relaxation in a fixed cell (48 atoms, 6 k-points, spin-polarised, cell with vacuum, 6 steps): 15 min on 32 vCPUs (AMD EPYC).", "r²SCAN single point, 15 runs (spin-polarised): from 13 s (16 atoms, 160 k-points) to 15 min (80 atoms, 20 k-points, cell with vacuum) on 16 vCPUs (AMD EPYC), summing to 54 min.", "r²SCAN single point with band energies, 4 runs (spin-polarised, cell with vacuum): from 3.8 min (48 atoms, 25 k-points, bands at 29 k-points) to 29 min (80 atoms, 20 k-points, bands at 18 k-points) on 16 vCPUs (AMD EPYC), summing to 68 min.", "r²SCAN single point with band energies (16 atoms, 36 k-points, bands at 1 k-point, spin-polarised): 22 s on 4 vCPUs (AMD EPYC).", "HSE06 single point with band energies (16 atoms, 36 k-points, bands at 3 k-points, spin-polarised): 3.0 min on 16 vCPUs (Intel Xeon).", "HSE06 single point, 4 runs (spin-polarised, cell with vacuum): from 24 min (32 atoms, 9 k-points) to 72 min (48 atoms, 6 k-points) on 16 vCPUs (AMD EPYC), summing to 3.5 h.", "r²SCAN relaxation in a fixed cell, with its SCF unconverged (48 atoms, 6 k-points, spin-polarised, cell with vacuum): 4.5 min on 16 vCPUs (AMD EPYC).", "Together these used 118 vCPU-hours.", "These runs were for 4 cuts of its faces together."]}}